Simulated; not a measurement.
{"formula": "Si", "crystal": "Si", "space_group": "Fd-3m", "property": "how much a point defect lowers the lattice thermal conductivity", "of": {"defect": "Al between the atoms", "charge": 2, "unpaired_electrons": 1, "masses_amu": {"Al": 27.0}, "1e20_per_cm3_as_percent_of_the_atoms": 0.2}, "series": ["Defects between the atoms in Si, at a charge of +2, as scatterers of heat", "Al between the atoms in Si, at each charge, as a scatterer of heat", "Al between the atoms in different crystals, at a charge of +2, as a scatterer of heat"], "method": {"programs": "VASP 6.6.1 for the forces, phono3py 4.13 for three-phonon scattering and the Boltzmann equation, FourPhonon 1.3 for four-phonon scattering, and our own scripts for the sum over the three lowest branches, isotope scattering (by Tamura's formula), relaxations, force constants and T-matrix", "steps": ["The defect's spin and starting structure were taken from a separate search of ours in VASP, among several structures. By that search's energies in r²SCAN, set against HSE06's band edges, this is its stable charge for Fermi levels from 0 to 0.24 eV above the valence-band top, in a gap of 1.14 eV.", "It was relaxed in r²SCAN in supercells of 64 and 216 sites, and from r²SCAN's structure in HSE06 and in PBEsol in 64, each at that method's own lattice constants, in a uniform background charge, with its spin held. Since one k-point can distort a defect in the small supercell, r²SCAN relaxed it there with 4 symmetric ones, and the force that one alone then leaves was taken out of the other two methods' relaxations. Its distances and stretching constants are given for the large supercell in r²SCAN, and for the small one in the other two. ", "In each of those, force constants were calculated for the guest and its first neighbours, and for any far-moved or spin-bearing atoms and their neighbours, by moves of ±0.02 Å, with symmetry used for equivalent atoms. HSE06 and PBEsol take the change from the small supercell to the large one from r²SCAN. Further out, to about 11 Å, the change in the force constants comes from the defect's strain and the pure crystal's third-order constants.", "Each phonon's rate of scattering is the T-matrix's, which holds to all orders for one defect in an endless crystal (after Mingo and others, 2010). It's averaged over the defect's orientations, multiplied by the concentration, and added to the phonon's other rates. A rate that is given for a frequency is a weighted mean over the phonons within about 12% of it, each scaled to it as the fourth power (or within about 20% and as the square, for the pure crystal's). So near a sharp resonance it can be far from the rate at that very frequency. Mass and bonds interfere, so their separate parts don't add up to the whole. A resonance here is a frequency at which one scattering channel's phase shift rises through an odd multiple of π/2, where that channel scatters as strongly as it can. It may be sharp or very broad, and is counted only if the shift goes on by at least 0.1π before it falls back. The shifts are found with the crystal's spectrum smoothed over about 0.2% of its highest frequency, so a resonance that needs a sharper feature of that spectrum, such as a flat band's edge, isn't counted. In 200 tests on coarser grids of frequencies and wavevectors, 96% gave the same result within 3%. In the others the lowest resonance moved by up to 60%, or was found on only one grid.", "The pure crystal was relaxed in each method, at 0 K and with no thermal expansion. HSE06's was relaxed in r²SCAN with the hybrid's change in the forces and stress added, as found in a supercell of 64 atoms.", "Its harmonic force constants come from moving each atom by ±0.02 Å, in r²SCAN in a supercell of 216 atoms. HSE06's and PBEsol's are those, plus the method's own difference from r²SCAN in 64 atoms. Each supercell has one k-point, away from Γ, and a cutoff of 420 eV.", "Its third- and fourth-order constants were fitted to the forces in small, randomly shaken supercells, in r²SCAN and in PBEsol. HSE06 has no fit of its own. It takes r²SCAN's, with the third order multiplied by 1.02, the ratio of the two methods' cubic forces in one shaken supercell.", "The conductivity is the lattice's alone, with three-phonon, four-phonon and natural isotope scattering, and is a mean over directions unless one is named. Relaxation times were summed over a mesh of 29,791 wavevectors, except in the three lowest branches, which our own script summed over 6,000 distinct ones that crowd towards Γ. There the three- and four-phonon rates are interpolated, with the three-phonon ones near Γ calculated on meshes two and four times as fine. For longer waves than were calculated, both are taken to fall as the square of the frequency. What the full solution of the Boltzmann equation adds to the relaxation times' result was taken from a mesh of 9,261 wavevectors, and the tunnelling between branches was added."], "known_error": "This method missed our pass mark against measurements at 300 K. For 11 impurities that give few free carriers, r²SCAN's added thermal resistivity is typically off by a factor of 1.6, either way, where the mark was 1.5. The worst three are off by 2.5 to 3, and the conductivity itself typically by 22%. Of 21 pairs of their samples that differ clearly, 15 are in the right order. A twelfth impurity gave no result. No interstitial is in that check. It's much worse for dopants that give free carriers. For five in Si, 3C-SiC and GaN, the measured added resistivity is typically four times r²SCAN's, and can be far more, probably because the carriers' own scattering is left out. So these values aren't those of a crystal with that many free carriers. The change in the force constants is cut off beyond the nearest atoms, in every method alike. Against r²SCAN's own forces for a frozen sound wave, on ten dopants, that put the bonds' part of the scattering off by about 10% in the middle of the acoustic band, and by a typical factor of 1.5 (2.7 at worst) at the lowest frequencies tested, either way. Against published calculations of 12 defects, r²SCAN's added resistivity is within 40% for nine. For three shallow dopants it's about two to four times smaller than theirs, which we haven't explained."}, "results": {"r²SCAN": {"mean_conductivity_at_300_K_without_free_carriers_W_per_m_K": {"pure": 159, "1e17 per cm³": 159, "1e18 per cm³": 157, "1e19 per cm³": 147, "1e20 per cm³": 104, "1e21 per cm³": 49.9}, "defects_per_cm3_that_lower_it_by": {"a tenth": 1.4e+19, "half": 2.6e+20}, "with_1e20_defects_per_cm3": {"fall_at_300_K_percent": 35, "added_thermal_resistivity_at_300_K_m_K_per_kW": 3.3, "conductivity_at_300_K_with_part_of_the_scattering_W_per_m_K": {"the change of the bonds alone, as if the guest had no mass": 122}, "other_conductivities_W_per_m_K": {"at 200 K": {"pure": 285, "with_defects": 166}, "at 400 K": {"pure": 110, "with_defects": 77.6}, "at 600 K": {"pure": 67.1, "with_defects": 51.9}, "with boundaries that limit free paths to 20 nm, at 300 K": {"pure": 17.9, "with_defects": 14.0}, "with boundaries that limit free paths to 100 nm, at 300 K": {"pure": 46.2, "with_defects": 29.3}, "with boundaries that limit free paths to 1000 nm, at 300 K": {"pure": 95.0, "with_defects": 54.0}}, "below_which_half_of_the_heat_is_carried_by_relaxation_times_at_300_K": {"frequency_THz": {"pure": 3.1}, "free_path_nm": {"pure": 370}}, "mean_scattering_rates_of_phonons_at_300_K_per_ns": {"1 THz": {"by_the_defects": 0.034, "by_their_bonds_alone": 0.0059, "in_the_pure_crystal": 0.95}, "1.5 THz": {"by_the_defects": 0.21, "by_their_bonds_alone": 0.034, "in_the_pure_crystal": 2.5}, "2 THz": {"by_the_defects": 0.91, "by_their_bonds_alone": 0.15, "in_the_pure_crystal": 5.5}, "3 THz": {"by_the_defects": 18, "by_their_bonds_alone": 2.7, "in_the_pure_crystal": 14}, "4 THz": {"by_the_defects": 76, "by_their_bonds_alone": 29, "in_the_pure_crystal": 41}, "6 THz": {"by_the_defects": 62, "by_their_bonds_alone": 40, "in_the_pure_crystal": 53}}}, "lowest_resonance": {"frequency_THz": 7.0}, "the_guest's_neighbours": [{"to": "4 Si", "distance_Å": 2.48, "stretching_constant_eV_per_Å2": 5.1}, {"to": "6 Si", "distance_Å": 2.76, "stretching_constant_eV_per_Å2": 1.8}], "principal_stiffnesses_against_moving_that_atom_alone_eV_per_Å2": {"Al": [7.6, 7.6, 7.6]}}, "HSE06": {"mean_conductivity_at_300_K_without_free_carriers_W_per_m_K": {"pure": 167, "1e17 per cm³": 167, "1e18 per cm³": 166, "1e19 per cm³": 154, "1e20 per cm³": 109, "1e21 per cm³": 52.4}, "defects_per_cm3_that_lower_it_by": {"a tenth": 1.3e+19, "half": 2.6e+20}, "with_1e20_defects_per_cm3": {"fall_at_300_K_percent": 35, "added_thermal_resistivity_at_300_K_m_K_per_kW": 3.2, "conductivity_at_300_K_with_part_of_the_scattering_W_per_m_K": {"the change of the bonds alone, as if the guest had no mass": 128}, "other_conductivities_W_per_m_K": {"at 200 K": {"pure": 302, "with_defects": 175}, "at 400 K": {"pure": 116, "with_defects": 81.4}, "at 600 K": {"pure": 70.9, "with_defects": 54.6}, "with boundaries that limit free paths to 20 nm, at 300 K": {"pure": 18.1, "with_defects": 14.1}, "with boundaries that limit free paths to 100 nm, at 300 K": {"pure": 46.6, "with_defects": 29.3}, "with boundaries that limit free paths to 1000 nm, at 300 K": {"pure": 97.0, "with_defects": 54.3}}, "below_which_half_of_the_heat_is_carried_by_relaxation_times_at_300_K": {"frequency_THz": {"pure": 3.0}, "free_path_nm": {"pure": 440}}, "mean_scattering_rates_of_phonons_at_300_K_per_ns": {"1 THz": {"by_the_defects": 0.034, "by_their_bonds_alone": 0.0065, "in_the_pure_crystal": 0.88}, "1.5 THz": {"by_the_defects": 0.21, "by_their_bonds_alone": 0.038, "in_the_pure_crystal": 2.3}, "2 THz": {"by_the_defects": 0.91, "by_their_bonds_alone": 0.16, "in_the_pure_crystal": 5.0}, "3 THz": {"by_the_defects": 19, "by_their_bonds_alone": 3.0, "in_the_pure_crystal": 13}, "4 THz": {"by_the_defects": 78, "by_their_bonds_alone": 32, "in_the_pure_crystal": 39}, "6 THz": {"by_the_defects": 66, "by_their_bonds_alone": 43, "in_the_pure_crystal": 56}}}, "lowest_resonance": {"frequency_THz": 7.0}, "the_guest's_neighbours": [{"to": "4 Si", "distance_Å": 2.47, "stretching_constant_eV_per_Å2": 5.1}, {"to": "6 Si", "distance_Å": 2.76, "stretching_constant_eV_per_Å2": 1.9}], "principal_stiffnesses_against_moving_that_atom_alone_eV_per_Å2": {"Al": [7.5, 7.5, 7.5]}}, "PBEsol": {"mean_conductivity_at_300_K_without_free_carriers_W_per_m_K": {"pure": 127, "1e17 per cm³": 127, "1e18 per cm³": 126, "1e19 per cm³": 119, "1e20 per cm³": 88.6, "1e21 per cm³": 43.7}, "defects_per_cm3_that_lower_it_by": {"a tenth": 1.8e+19, "half": 3.4e+20}, "with_1e20_defects_per_cm3": {"fall_at_300_K_percent": 30, "added_thermal_resistivity_at_300_K_m_K_per_kW": 3.4, "conductivity_at_300_K_with_part_of_the_scattering_W_per_m_K": {"the change of the bonds alone, as if the guest had no mass": 102}, "other_conductivities_W_per_m_K": {"at 200 K": {"pure": 231, "with_defects": 142}, "at 400 K": {"pure": 87.3, "with_defects": 65.3}, "at 600 K": {"pure": 52.9, "with_defects": 43.1}, "with boundaries that limit free paths to 20 nm, at 300 K": {"pure": 15.3, "with_defects": 12.3}, "with boundaries that limit free paths to 100 nm, at 300 K": {"pure": 36.2, "with_defects": 24.6}, "with boundaries that limit free paths to 1000 nm, at 300 K": {"pure": 73.1, "with_defects": 45.3}}, "below_which_half_of_the_heat_is_carried_by_relaxation_times_at_300_K": {"frequency_THz": {"pure": 2.6}, "free_path_nm": {"pure": 540}}, "mean_scattering_rates_of_phonons_at_300_K_per_ns": {"1 THz": {"by_the_defects": 0.047, "by_their_bonds_alone": 0.012, "in_the_pure_crystal": 1.1}, "1.5 THz": {"by_the_defects": 0.31, "by_their_bonds_alone": 0.07, "in_the_pure_crystal": 2.8}, "2 THz": {"by_the_defects": 1.4, "by_their_bonds_alone": 0.32, "in_the_pure_crystal": 6.3}, "3 THz": {"by_the_defects": 61, "by_their_bonds_alone": 17, "in_the_pure_crystal": 21}, "4 THz": {"by_the_defects": 51, "by_their_bonds_alone": 37, "in_the_pure_crystal": 66}, "6 THz": {"by_the_defects": 70, "by_their_bonds_alone": 66, "in_the_pure_crystal": 84}}}, "lowest_resonance": {"frequency_THz": 6.3}, "the_guest's_neighbours": [{"to": "4 Si", "distance_Å": 2.48, "stretching_constant_eV_per_Å2": 4.9}, {"to": "6 Si", "distance_Å": 2.75, "stretching_constant_eV_per_Å2": 1.8}], "principal_stiffnesses_against_moving_that_atom_alone_eV_per_Å2": {"Al": [7.5, 7.5, 7.5]}}}, "agreement": "At 300 K, 1e20 of these defects per cm³ lower the mean conductivity by 35% in r²SCAN, 35% in HSE06 and 30% in PBEsol. So the methods agree closely on the added resistivity, whose largest value is 1.07 times the smallest. The lowest resonance is at 7.0 THz in r²SCAN, 7.0 THz in HSE06 and 6.3 THz in PBEsol.", "structure": {"host": {"cell_in_Å": {"r²SCAN": {"a": 5.44}, "HSE06": {"a": 5.432}, "PBEsol": {"a": 5.436}}, "sites_in_r²SCAN": [["Si", "8a", 0.125, 0.125, 0.125]], "origin_choice": 2, "starting_structure": "a measured one from the Crystallography Open Database"}, "the_guest's_place_in_r²SCAN_as_fractions_of_the_cell": [0.875, 0.375, 0.875], "nearby_atoms_in_r²SCAN_in_Å_from_the_guest_with_x_along_a_and_y_in_the_plane_of_a_and_b": [["Al", 0.0, 0.0, 0.0], ["Si", 1.43, -1.43, 1.43], ["Si", 1.43, 1.43, -1.43], ["Si", -1.43, -1.43, -1.43], ["Si", -1.43, 1.43, 1.43], ["Si", 2.76, 0.0, 0.0], ["Si", 0.0, 0.0, 2.76], ["Si", 0.0, -2.76, 0.0], ["Si", 0.0, 2.76, 0.0], ["Si", 0.0, 0.0, -2.76], ["Si", -2.76, 0.0, 0.0]]}, "notes": {"on all the methods": ["These values are for this defect alone, spread at random, with no clusters or precipitates. The higher concentrations may be far more than the crystal can dissolve.", "A charged defect comes with free carriers or with other defects that balance its charge, and their own scattering is left out, as is any heat that carriers conduct. For a shallow dopant, the free carriers can scatter more than the dopant does.", "Scattering by the defect's spin, or by its hopping between equivalent distortions, is left out.", "Spin–orbit coupling is left out.", "In r²SCAN, the added resistivity at 1e20 per cm³ changes by 1.9% without the finest mesh of wavevectors, by relaxation times.", "The pure crystal's own force constants and scattering rates were calculated once beforehand, in 83 core-hours, which the runs below leave out.", "VASP prints its BRMIX warning once in a charged cell's first, rough run, since that starts from neutral atoms' density. That one is harmless."]}, "run_times": ["r²SCAN relaxation in VASP, 2 runs (65 to 217 atoms): 352 to 1,941 s each on 32 vCPUs (AMD EPYC).", "r²SCAN relaxation in VASP (65 atoms): 121 s on 16 vCPUs (AMD EPYC).", "r²SCAN force constants in VASP (65 atoms): 633 s on 16 vCPUs (AMD EPYC).", "the change in the force constants, and the supercell's stability, 4 runs: 1 to 2 s each on 4 vCPUs (AMD EPYC).", "r²SCAN force constants in VASP, 3 runs (217 atoms): 2,551 to 3,514 s each on 32 vCPUs (AMD EPYC, Intel Xeon).", "the T-matrix, and the Boltzmann equation in phono3py, 3 runs: 414 to 522 s each on 16 vCPUs (AMD EPYC).", "the scattering's phase shifts, for any resonances, 3 runs: 50 to 53 s each on 16 vCPUs (AMD EPYC).", "HSE06 relaxation in VASP (65 atoms): 469 s on 16 vCPUs (AMD EPYC).", "HSE06 single point, with the orbitals' phases, in VASP (65 atoms): 327 s on 16 vCPUs (AMD EPYC).", "HSE06 force constants in VASP, 3 runs (65 atoms): 752 to 1,048 s each on 16 vCPUs (AMD EPYC).", "PBEsol relaxation in VASP (65 atoms): 111 s on 16 vCPUs (Intel Xeon).", "PBEsol force constants in VASP (65 atoms): 288 s on 16 vCPUs (AMD EPYC)."]}